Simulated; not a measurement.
{"formula": "Cs2TaCl4F2", "space_group": "C2/m", "property": "electric field gradients and quadrupole couplings", "method": {"name": "r²SCAN+rVV10", "program": "dft", "known_error": "In our tests on 74 crystals, none a known magnet or with a U, 83 quadrupole couplings lay typically 10% from the measured ones, but small ones can be far off, and in four salts with nearly degenerate d orbitals Fe's Mössbauer splittings were mostly 1.6 to 3 times too large."}, "notes": ["The gradients are for atoms at rest. Vzz is the tensor's principal value of largest size. A coupling is the size of eQVzz/h, for the isotope's tabulated quadrupole moment Q (Stone, IAEA, INDC(NDS)-0833, 2021). A site's number counts its element's sites in the structure's order.", "Spin–orbit coupling is left out, which can move the gradients at and beside Ta. In our tests it moved some heavy elements' by next to nothing, and Bi's in Bi₂Se₃ by over half.", "The gradients are those of the magnetic state, whose order, uneven filling of the orbitals or slight distortion can give a site a gradient or an asymmetry that the structure's symmetry forbids. Where it makes a site's atoms differ, the largest is given. An NQR line leaves out the hyperfine field of that order, which would split it.", "The remaining notes are on the crystal's structure and ground state.", "Without a U, the gap in r²SCAN+rVV10 of a compound with moments on an open d shell can be several times too narrow.", "The magnetic orders were compared without spin–orbit coupling, which is strong on Ta, and can change which is lowest.", "r²SCAN+rVV10 can choose the wrong magnetic order, or give one to a crystal that really has none."], "values": {"sites": {"Cs": {"Vzz_1e21_V_per_m2": -2.3, "asymmetry": 0.24, "isotope": "133Cs", "quadrupole_coupling_size_MHz": 0.191, "highest_NQR_line_MHz": 0.041}, "Ta": {"Vzz_1e21_V_per_m2": -16.0, "asymmetry": 0.05, "isotope": "181Ta", "quadrupole_coupling_size_MHz": 1228, "highest_NQR_line_MHz": 263}, "Cl1": {"Vzz_1e21_V_per_m2": 8.43, "asymmetry": 0.44, "Vzz_axis": "along b (towards a neighbouring Ta)", "isotope": "35Cl", "quadrupole_coupling_size_MHz": 16.7, "highest_NQR_line_MHz": 8.6}, "Cl2": {"Vzz_1e21_V_per_m2": 8.51, "asymmetry": 0.39, "Vzz_axis": "towards a neighbouring Ta", "isotope": "35Cl", "quadrupole_coupling_size_MHz": 16.8, "highest_NQR_line_MHz": 8.61}, "F": {"Vzz_1e21_V_per_m2": 2.08, "asymmetry": 0.13}}}, "structure": {"cell": {"a": 9.613, "b": 10.295, "c": 7.079, "beta": 133.27}, "sites": [["Cs", "4g", 0, 0.221, 0], ["Ta", "2c", 0, 0, 0.5], ["Cl", "4h", 0, 0.2379, 0.5], ["Cl", "4i", 0.2752, 0, 0.9692], ["F", "4i", 0.1624, 0, 0.4338]], "relaxed_in": "r²SCAN+rVV10", "starting_structure": "a calculated one, made by putting other elements into a structure from the Materials Project or the Crystallography Open Database and relaxing it with the learned potential PET-OMat"}, "ground_state": {"method": "r²SCAN+rVV10", "program": "dft", "energy_above_hull_meV_per_atom": 18, "magnetic_order": "antiferromagnetic"}, "notes_on_the_results": {"notes": ["By Löwdin's projections, Cl1's p orbital along the axis of Vzz holds 1.72 electrons, and the two across it 1.84 each on average; Cl2's p orbital along the axis of Vzz holds 1.72 electrons, and the two across it 1.84 each on average. These counts move charge from anions to cations, so they compare only between sites with like neighbours, and to about 0.03 electron. In our tests an imbalance of under 0.2 electron followed the gradient poorly."]}, "run_times": {"this_property": ["r²SCAN+rVV10 single point with electric field gradients (18 atoms, 72 k-points, spin-polarised): 19 s on 16 vCPUs (AMD EPYC).", "r²SCAN+rVV10 single point (18 atoms, 72 k-points, spin-polarised): 43 s on 16 vCPUs (Intel Xeon).", "Together these used 17 vCPU-minutes."]}}